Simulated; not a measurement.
{"formula": "MnPdRh2S8", "space_group": "P2/m", "property": "Bader charges", "method": {"name": "r²SCAN, with Bader's analysis of the density", "program": "our DFT code", "known_error": "In our tests on over 100 crystals, our DFT code's and VASP's mean charges of an element differed by 0.01 e in the median, and by about 0.3 e at most, in perchlorates, where our DFT code's match a calculation with all the electrons."}, "notes": ["Sites are numbered by element in the order of the structure's list, and are given only where an element's atoms differ by 0.05 e or more.", "A Bader charge is not an oxidation state: in a salt it's usually smaller, and in an alloy it also counts how the atoms share the space.", "Our own script averages the atoms' charges, and gives any maximum of the density on a bond between two like atoms of a non-metal or metalloid to those atoms.", "Electrons between the atoms, as in an electride, count as an atom's unless the density has a maximum there.", "The remaining notes are on the crystal's structure and ground state.", "Without a U, r²SCAN can turn an insulating sulfide or selenide with moments into a metal, as r²SCAN did GaV₄S₈ in our tests, though most such metals had no gap in HSE06 either.", "r²SCAN can give a metal moments that are too large, or that the real one lacks, and can choose the wrong order."], "values": {"mean_charges_e": {"Mn": 1.23, "Pd": 0.39, "Rh": 0.52, "S": -0.33}, "charges_of_unlike_sites_e": {"S1": -0.37, "S2": -0.23, "S3": -0.37}, "mean_basin_volumes_Å3": {"Mn": 11.1, "Pd": 15.7, "Rh": 14.9, "S": 18.5}}, "structure": {"cell": {"a": 4.719, "b": 7.374, "c": 5.886, "beta": 89.55}, "sites": [["Mn", "1a", 0, 0, 0], ["Pd", "1b", 0, 0.5, 0], ["Rh", "2l", 0.5, 0.2504, 0.5], ["S", "2m", 0.1877, 0, 0.3997], ["S", "2n", 0.1857, 0.5, 0.4017], ["S", "4o", 0.3297, 0.2528, 0.884]], "relaxed_in": "r²SCAN", "starting_structure": "a calculated one from the Alexandria database"}, "ground_state": {"method": "r²SCAN", "program": "our DFT code", "energy_above_hull_meV_per_atom": 137, "magnetic_order": "ferrimagnetic"}, "run_times": {"this_property": ["Our DFT code, r²SCAN single point with Bader charges (12 atoms, 420 k-points, spin-polarised): 1.8 min on 16 vCPUs (Intel Xeon)."]}}